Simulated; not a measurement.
{"material": "amorphous Ho₀.₉Ge₀.₁O₁.₅₅ on monolayer WSe₂", "family": "amorphous insulators on monolayer channels", "design": {"channel": "WSe2", "host": "Ho", "guest": "Ge", "share": 0.1, "nitrogen": 0}, "what": "one periodic stack of amorphous Ho₀.₉Ge₀.₁O₁.₅₅ and monolayer WSe₂, with two interfaces", "formula": "Ho42W12Ge5H8O77Se24", "method": "A stack is periodic, with one perfect trigonal prismatic sheet of 12 formula units between the two faces of a film of the insulator. The film was melted and quenched alone by the learned potential PET-MAD, with every mass set to 25 u, and four hydrogens on each face, which extra anions balance (two H₂O in an oxide). Restraints kept it within 21 Å, the anions apart, and each hydrogen on an anion near its face. That potential, with D3's dispersion, laid the sheet on the film and set the stack's height. Then r²SCAN+rVV10 relaxed its atoms for up to about eight steps at Γ, and r²SCAN at one other k-point lined up the sheet and the film's middle by the potentials at their atoms. The insulator's edges are medians over 6 cells of the glass alone, which PET-MAD quenched and r²SCAN relaxed. They are from PBE0 with 1/ε∞ of exact exchange, in one snapshot of PET-MAD's zero-point and 300 K vibrations. The sheet is cut from the 2H crystal, as r²SCAN+rVV10 relaxes that. Its edges are the free sheet's in HSE06, each moved as spin–orbit coupling moves r²SCAN's. The code is our DFT code, but for the crystal, the spin–orbit shifts and the glass's ε∞, which are VASP's.", "check_against_measurements": {"summary": "This method failed its check, against 20 barriers for holes by photoemission on MoS₂ and WS₂ of one or more layers. A change of insulator was 1.31 eV off (root mean square), where 0.5 was allowed and predicting no change gives 1.28. The values were 1.0 eV off, and the worst, one each of TiO₂ and ZnO, 2.5 eV. Three changes of channel on silica were 0.95 eV off, against 0.57. Six conduction edges by internal photoemission were from 0.4 eV too low to 1.4 eV too high. These figures are from before hydrogen was tethered to the anions in the melt. The channel's gap, which the barrier for electrons subtracts, is unchecked, as are the density, the permittivity and the bonds.", "properties": {}}, "known_limit": "Where our DFT code holds a lanthanide's 4f shell in the core, it uses pslibrary's PAW files with an added f projector. That projector was set by agreement with VASP, so a repeat in VASP isn't wholly independent.", "caveats": ["The barriers rest on the dipoles of the film's faces, which the potential and the assumed amount of hydrogen set, and the standard errors leave that out. The potential feels no long-range field, and nothing keeps a film unpolarised. So a stack's barriers are for the film's middle, between faces whose own can differ by 2 eV. An insulator that is grown on a sheet may meet it quite differently, and its screening of the sheet's gap isn't included.", "A stack has a gap if r²SCAN gives it over 0.3 eV at its one k-point. The others are averaged in, and the mean is unsound if they are the majority.", "The learned potential treated Ho as Y. DFT has Ho with its 4f shell in the core, so the edges leave out any 4f levels.", "By our own rule, a cell is partly crystallised if its cations' strongest Bragg peak is over half a perfect crystal's. Glassy ones have 0.15 to 0.4 of it, and some lie between.", "The hybrid's gaps of these glasses can miss those of real films by about 2 eV either way. Silica's is 9.9 eV against a measured 8.9 (Afanas'ev and Stesmans, 2000).", "The quick quench leaves defects in some films, such as molecules of water, or silicon with under four anions."], "this_stack": {"electron_barrier_ev": 2.47, "hole_barrier_ev": 1.34, "r2scan_gap_at_one_k_point_ev": 1.758}, "mean_of_all_stacks": {"electron_barrier_ev": 2.484, "hole_barrier_ev": 1.325, "percent_with_a_gap": 100.0}, "partly_crystallised": false, "strongest_bragg_peak_of_the_cations": 0.342, "closest_pair_across_without_hydrogen": {"atoms": "Se–O", "angstrom": 2.82}, "hydrogens_on_no_anion": 0, "quench_ps": 15.0, "structure_from_learned_potential": {"lattice_angstrom": [[11.424, 0.0, 0.0], [-5.712, 9.894, 0.0], [0.0, 0.0, 25.673]], "sites_fractional": [["W", 0.2088, 0.6938, 0.0537], ["Se", 0.8766, 0.3613, 0.9884], ["Se", 0.876, 0.3605, 0.1179], ["W", 0.3742, 0.0263, 0.054], ["Se", 0.0425, 0.6949, 0.9891], ["Se", 0.0418, 0.693, 0.1187], ["W", 0.2105, 0.1949, 0.0546], ["Se", 0.8766, 0.8612, 0.9904], ["Se", 0.8751, 0.8614, 0.1189], ["W", 0.376, 0.5278, 0.0542], ["Se", 0.0454, 0.195, 0.9895], ["Se", 0.0427, 0.1949, 0.1188], ["W", 0.5416, 0.8604, 0.0534], ["Se", 0.21, 0.5277, 0.9889], ["Se", 0.2094, 0.5276, 0.1189], ["W", 0.5416, 0.362, 0.0537], ["Se", 0.2089, 0.0278, 0.9894], ["Se", 0.2091, 0.0273, 0.1193], ["W", 0.7083, 0.6948, 0.0538], ["Se", 0.3751, 0.3608, 0.9891], ["Se", 0.3765, 0.3624, 0.1195], ["W", 0.8779, 0.0285, 0.0534], ["Se", 0.5419, 0.6939, 0.9887], ["Se", 0.5425, 0.6956, 0.1187], ["W", 0.7104, 0.1943, 0.053], ["Se", 0.375, 0.8608, 0.9887], ["Se", 0.3754, 0.8602, 0.1183], ["W", 0.876, 0.5277, 0.0533], ["Se", 0.5413, 0.1938, 0.9895], ["Se", 0.5431, 0.1945, 0.1177], ["W", 0.043, 0.8611, 0.0545], ["Se", 0.7088, 0.5281, 0.9885], ["Se", 0.709, 0.5287, 0.1177], ["W", 0.0435, 0.3614, 0.0535], ["Se", 0.709, 0.0261, 0.9887], ["Se", 0.7114, 0.0275, 0.1166], ["Ho", 0.8339, 0.841, 0.7254], ["O", 0.4295, 0.1282, 0.5157], ["O", 0.6692, 0.2327, 0.768], ["Ho", 0.4697, 0.8135, 0.5477], ["Ho", 0.071, 0.6931, 0.7772], ["O", 0.4773, 0.1178, 0.3994], ["Ho", 0.1496, 0.3601, 0.7513], ["Ho", 0.9313, 0.3251, 0.6137], ["O", 0.0436, 0.2347, 0.3733], ["O", 0.8643, 0.9194, 0.3683], ["Ho", 0.0831, 0.606, 0.5283], ["O", 0.2878, 0.7928, 0.5132], ["Ho", 0.5711, 0.854, 0.6596], ["O", 0.5854, 0.9813, 0.4913], ["O", 0.9375, 0.0351, 0.4729], ["O", 0.6371, 0.901, 0.306], ["Ho", 0.9667, 0.7109, 0.6378], ["O", 0.665, 0.0426, 0.8272], ["O", 0.1792, 0.9705, 0.453], ["O", 0.9283, 0.43, 0.368], ["O", 0.3082, 0.2116, 0.3789], ["O", 0.3151, 0.4435, 0.2844], ["O", 0.161, 0.8124, 0.6966], ["O", 0.6712, 0.3329, 0.4543], ["Ho", 0.698, 0.2545, 0.3807], ["O", 0.6665, 0.8508, 0.5804], ["O", 0.4731, 0.9578, 0.6099], ["O", 0.9271, 0.7599, 0.7805], ["O", 0.7915, 0.2571, 0.6781], ["O", 0.1136, 0.0291, 0.5566], ["O", 0.1321, 0.5005, 0.465], ["Ho", 0.2916, 0.9713, 0.5716], ["O", 0.5731, 0.5863, 0.2804], ["O", 0.1906, 0.2633, 0.4781], ["Ho", 0.8913, 0.9679, 0.6017], ["Ho", 0.4115, 0.7628, 0.3496], ["Ho", 0.7319, 0.5466, 0.4355], ["O", 0.88, 0.1701, 0.8903], ["O", 0.6508, 0.2553, 0.5938], ["Ho", 0.4565, 0.6145, 0.7775], ["O", 0.777, 0.6175, 0.6832], ["O", 0.6305, 0.7303, 0.8309], ["O", 0.8536, 0.7266, 0.2813], ["O", 0.8564, 0.7674, 0.5749], ["Ho", 0.4122, 0.3054, 0.761], ["O", 0.7941, 0.9881, 0.6733], ["O", 0.2545, 0.5657, 0.3732], ["Ho", 0.4819, 0.0317, 0.796], ["Ge", 0.5291, 0.8982, 0.2566], ["O", 0.8873, 0.31, 0.5245], ["Ho", 0.3209, 0.0361, 0.3364], ["Ho", 0.9872, 0.841, 0.5013], ["O", 0.7436, 0.4105, 0.2322], ["O", 0.6087, 0.7105, 0.7075], ["O", 0.2707, 0.8495, 0.8242], ["O", 0.5534, 0.5315, 0.6199], ["O", 0.9211, 0.6875, 0.3748], ["Ho", 0.7727, 0.9438, 0.8537], ["Ho", 0.3326, 0.4777, 0.6231], ["O", 0.0785, 0.5845, 0.2924], ["Ho", 0.4379, 0.2689, 0.4534], ["O", 0.256, 0.6012, 0.7529], ["Ho", 0.1191, 0.4064, 0.319], ["Ho", 0.8547, 0.5338, 0.3042], ["Ho", 0.6451, 0.6507, 0.5471], ["O", 0.4303, 0.6082, 0.5291], ["O", 0.4258, 0.9478, 0.2908], ["Ho", 0.2023, 0.0314, 0.6948], ["Ho", 0.8358, 0.0888, 0.3273], ["O", 0.9896, 0.911, 0.6647], ["O", 0.0213, 0.5437, 0.6083], ["Ho", 0.7902, 0.2783, 0.8401], ["O", 0.5801, 0.446, 0.517], ["O", 0.0981, 0.9559, 0.3338], ["O", 0.9805, 0.2294, 0.2663], ["O", 0.1346, 0.4099, 0.664], ["Ho", 0.5483, 0.139, 0.6697], ["O", 0.3542, 0.1191, 0.633], ["Ho", 0.665, 0.1955, 0.5169], ["Ho", 0.7237, 0.9147, 0.4441], ["O", 0.7574, 0.7384, 0.4709], ["Ge", 0.4295, 0.564, 0.2366], ["Ho", 0.5063, 0.3242, 0.5893], ["O", 0.6159, 0.5124, 0.7664], ["O", 0.7228, 0.1935, 0.3027], ["O", 0.3883, 0.1036, 0.7411], ["O", 0.3272, 0.4138, 0.8052], ["O", 0.5708, 0.3576, 0.6842], ["O", 0.0951, 0.7888, 0.5674], ["O", 0.4431, 0.2135, 0.2856], ["O", 0.5373, 0.2118, 0.8535], ["Ho", 0.3697, 0.9458, 0.4523], ["Ho", 0.9839, 0.2698, 0.4572], ["O", 0.9596, 0.6358, 0.4724], ["Ho", 0.099, 0.0847, 0.4068], ["O", 0.8624, 0.9919, 0.7806], ["O", 0.4135, 0.7181, 0.2551], ["Ho", 0.7771, 0.4263, 0.7286], ["Ho", 0.4604, 0.3883, 0.3311], ["Ge", 0.9292, 0.8232, 0.3367], ["O", 0.3697, 0.6835, 0.6285], ["O", 0.5558, 0.9778, 0.7209], ["O", 0.5019, 0.7591, 0.4222], ["Ho", 0.1869, 0.6294, 0.6761], ["O", 0.8597, 0.5019, 0.8191], ["O", 0.2741, 0.8246, 0.3826], ["Ho", 0.0834, 0.6202, 0.4015], ["O", 0.4911, 0.4696, 0.4157], ["O", 0.6738, 0.4332, 0.3529], ["O", 0.41, 0.4646, 0.7037], ["O", 0.0167, 0.1946, 0.5779], ["O", 0.2, 0.1999, 0.7319], ["Ge", 0.5955, 0.5382, 0.6898], ["Ho", 0.7836, 0.1143, 0.7411], ["O", 0.9457, 0.2927, 0.784], ["O", 0.9851, 0.5592, 0.7128], ["O", 0.3023, 0.307, 0.5749], ["Ho", 0.5917, 0.1887, 0.2456], ["Ho", 0.3572, 0.5459, 0.4489], ["O", 0.8742, 0.8171, 0.8824], ["Ge", 0.1516, 0.1948, 0.5432], ["Ho", 0.7618, 0.6305, 0.8309], ["O", 0.5882, 0.0101, 0.2059], ["O", 0.7821, 0.1236, 0.4088], ["H", 0.9411, 0.2369, 0.2343], ["H", 0.1409, 0.653, 0.269], ["H", 0.7285, 0.462, 0.2061], ["H", 0.6697, 0.6526, 0.2751], ["H", 0.4943, 0.1983, 0.8869], ["H", 0.2698, 0.827, 0.8604], ["H", 0.9769, 0.2204, 0.8919], ["H", 0.9706, 0.8597, 0.879]]}, "structure_after_r2scan": {"lattice_angstrom": [[11.424, 0.0, 0.0], [-5.712, 9.894, 0.0], [0.0, 0.0, 25.673]], "sites_fractional": [["W", 0.265, 0.7005, 0.0634], ["Se", 0.9326, 0.3682, 0.9985], ["Se", 0.9323, 0.3679, 0.1289], ["W", 0.4314, 0.0334, 0.0636], ["Se", 0.0986, 0.7016, 0.9986], ["Se", 0.0988, 0.7008, 0.1289], ["W", 0.2663, 0.2022, 0.0639], ["Se", 0.9341, 0.8686, 0.9989], ["Se", 0.9328, 0.8692, 0.1289], ["W", 0.4328, 0.5351, 0.0637], ["Se", 0.1, 0.2023, 0.9983], ["Se", 0.0991, 0.2014, 0.1288], ["W", 0.599, 0.8683, 0.0641], ["Se", 0.2659, 0.5343, 0.9985], ["Se", 0.2665, 0.5346, 0.129], ["W", 0.5991, 0.3697, 0.0635], ["Se", 0.2656, 0.035, 0.9988], ["Se", 0.2662, 0.0353, 0.1291], ["W", 0.7661, 0.7031, 0.0635], ["Se", 0.4324, 0.3687, 0.9984], ["Se", 0.4328, 0.3691, 0.1291], ["W", 0.9334, 0.0352, 0.0632], ["Se", 0.5992, 0.7022, 0.9985], ["Se", 0.5988, 0.7015, 0.1293], ["W", 0.7672, 0.2008, 0.0634], ["Se", 0.4323, 0.8676, 0.9984], ["Se", 0.43, 0.8659, 0.1281], ["W", 0.9321, 0.5345, 0.0637], ["Se", 0.5995, 0.2015, 0.9989], ["Se", 0.5993, 0.2018, 0.1274], ["W", 0.0996, 0.8684, 0.0642], ["Se", 0.7659, 0.536, 0.9983], ["Se", 0.7661, 0.5371, 0.1279], ["W", 0.0992, 0.3682, 0.0638], ["Se", 0.7652, 0.0335, 0.9982], ["Se", 0.7681, 0.0347, 0.1284], ["Ho", 0.8182, 0.8502, 0.717], ["O", 0.3977, 0.1184, 0.5146], ["O", 0.654, 0.2432, 0.7598], ["Ho", 0.4461, 0.8035, 0.5403], ["Ho", 0.0555, 0.7013, 0.771], ["O", 0.4535, 0.1064, 0.3971], ["Ho", 0.1402, 0.3714, 0.7441], ["Ho", 0.9207, 0.3268, 0.6103], ["O", 0.0208, 0.2249, 0.3763], ["O", 0.843, 0.907, 0.3703], ["Ho", 0.0664, 0.6022, 0.5265], ["O", 0.2631, 0.7773, 0.5071], ["Ho", 0.5613, 0.8729, 0.6504], ["O", 0.5499, 0.9721, 0.4835], ["O", 0.9237, 0.0226, 0.4735], ["O", 0.6131, 0.875, 0.3138], ["Ho", 0.9567, 0.7178, 0.6345], ["O", 0.6659, 0.0559, 0.8129], ["O", 0.1511, 0.9572, 0.4482], ["O", 0.9141, 0.4188, 0.3669], ["O", 0.2874, 0.1962, 0.3744], ["O", 0.2933, 0.4299, 0.2807], ["O", 0.1567, 0.8245, 0.684], ["O", 0.6412, 0.3135, 0.4581], ["Ho", 0.674, 0.2333, 0.3878], ["O", 0.6587, 0.8595, 0.5627], ["O", 0.4733, 0.9716, 0.5968], ["O", 0.9173, 0.7754, 0.7726], ["O", 0.7815, 0.273, 0.6725], ["O", 0.1012, 0.0247, 0.555], ["O", 0.1095, 0.4823, 0.465], ["Ho", 0.2772, 0.9677, 0.5746], ["O", 0.5696, 0.5647, 0.2676], ["O", 0.1929, 0.2526, 0.4734], ["Ho", 0.8806, 0.9713, 0.5929], ["Ho", 0.398, 0.7623, 0.3595], ["Ho", 0.7059, 0.5287, 0.439], ["O", 0.8593, 0.1766, 0.8854], ["O", 0.6279, 0.2636, 0.5924], ["Ho", 0.4459, 0.6265, 0.767], ["O", 0.765, 0.6255, 0.6773], ["O", 0.6322, 0.7545, 0.8135], ["O", 0.8135, 0.7066, 0.2841], ["O", 0.8401, 0.7671, 0.5717], ["Ho", 0.3985, 0.3198, 0.7511], ["O", 0.7824, 0.0006, 0.661], ["O", 0.2447, 0.5587, 0.3714], ["Ho", 0.4753, 0.0429, 0.7893], ["Ge", 0.5256, 0.8951, 0.2624], ["O", 0.8498, 0.2872, 0.5248], ["Ho", 0.2969, 0.0187, 0.3358], ["Ho", 0.9692, 0.8324, 0.4991], ["O", 0.7238, 0.4001, 0.2372], ["O", 0.5967, 0.7244, 0.696], ["O", 0.2636, 0.8561, 0.8131], ["O", 0.5409, 0.5377, 0.6138], ["O", 0.9007, 0.6712, 0.3727], ["Ho", 0.7729, 0.9609, 0.841], ["Ho", 0.323, 0.4918, 0.6161], ["O", 0.0588, 0.5781, 0.2945], ["Ho", 0.4155, 0.2618, 0.4525], ["O", 0.2426, 0.6068, 0.7444], ["Ho", 0.0851, 0.3949, 0.325], ["Ho", 0.8353, 0.5125, 0.3091], ["Ho", 0.6308, 0.6524, 0.543], ["O", 0.4035, 0.5938, 0.5297], ["O", 0.4025, 0.9209, 0.2924], ["Ho", 0.189, 0.0393, 0.6917], ["Ho", 0.8175, 0.0779, 0.3337], ["O", 0.9768, 0.9189, 0.6585], ["O", 0.0014, 0.5404, 0.6039], ["Ho", 0.7809, 0.2875, 0.8306], ["O", 0.5544, 0.4463, 0.5106], ["O", 0.0731, 0.9404, 0.331], ["O", 0.9543, 0.2224, 0.2719], ["O", 0.1226, 0.4165, 0.656], ["Ho", 0.5386, 0.1573, 0.6683], ["O", 0.3413, 0.123, 0.631], ["Ho", 0.6293, 0.1739, 0.5219], ["Ho", 0.7037, 0.9053, 0.4507], ["O", 0.7434, 0.7281, 0.4678], ["Ge", 0.4278, 0.5724, 0.2592], ["Ho", 0.488, 0.3302, 0.5873], ["O", 0.6014, 0.5272, 0.7589], ["O", 0.694, 0.1681, 0.3101], ["O", 0.3755, 0.1155, 0.7382], ["O", 0.3182, 0.4282, 0.7965], ["O", 0.5548, 0.367, 0.6792], ["O", 0.0798, 0.7857, 0.5622], ["O", 0.4234, 0.1902, 0.2843], ["O", 0.5485, 0.2064, 0.8543], ["Ho", 0.34, 0.9438, 0.4538], ["Ho", 0.9622, 0.2489, 0.4673], ["O", 0.9391, 0.624, 0.47], ["Ho", 0.081, 0.0773, 0.4056], ["O", 0.8638, 0.011, 0.7688], ["O", 0.4104, 0.7095, 0.2487], ["Ho", 0.7671, 0.4396, 0.7217], ["Ho", 0.4468, 0.363, 0.3303], ["Ge", 0.9062, 0.8105, 0.3401], ["O", 0.3578, 0.6984, 0.6216], ["O", 0.545, 0.9898, 0.7121], ["O", 0.484, 0.7394, 0.4284], ["Ho", 0.1732, 0.6348, 0.67], ["O", 0.8497, 0.5159, 0.8082], ["O", 0.2523, 0.8143, 0.3848], ["Ho", 0.0653, 0.6111, 0.4038], ["O", 0.4684, 0.455, 0.4095], ["O", 0.6533, 0.4109, 0.355], ["O", 0.3975, 0.4796, 0.6962], ["O", 0.0054, 0.2003, 0.561], ["O", 0.191, 0.2142, 0.7232], ["Ge", 0.5843, 0.5508, 0.6836], ["Ho", 0.7741, 0.1259, 0.7325], ["O", 0.9349, 0.3039, 0.7746], ["O", 0.9744, 0.5772, 0.7053], ["O", 0.2848, 0.3081, 0.5752], ["Ho", 0.5839, 0.1805, 0.2493], ["Ho", 0.335, 0.5253, 0.4499], ["O", 0.836, 0.8139, 0.8823], ["Ge", 0.1478, 0.1909, 0.5393], ["Ho", 0.7516, 0.6468, 0.821], ["O", 0.6008, 0.0093, 0.2136], ["O", 0.7669, 0.1101, 0.4132], ["H", 0.917, 0.2202, 0.2382], ["H", 0.118, 0.6474, 0.2705], ["H", 0.6876, 0.4482, 0.2185], ["H", 0.711, 0.6649, 0.2781], ["H", 0.5107, 0.1901, 0.8888], ["H", 0.2668, 0.8226, 0.8472], ["H", 0.9531, 0.2267, 0.8952], ["H", 0.9269, 0.8483, 0.8946]]}, "definitions": "The barrier for holes is the channel's valence edge less the insulator's, and that for electrons is the insulator's conduction edge less the channel's. By our own rule, the glass's valence edge passes over one filled level for every 20 anions, which in oxides usually puts it 0.2 to 0.7 eV under the highest, and with nitrogen can put it further. Its conduction edge passes over up to as many empty levels that are spread over fewer than ten atoms.", "run_times": ["r²SCAN and HSE06 on the channel in our DFT code, 2 runs (3 to 12 atoms): 24 to 45 s each on 16 vCPUs (AMD EPYC, Intel Xeon).", "melt, quench and vibrations of the glass with PET-MAD, 6 runs (102 atoms): 1,863 to 2,447 s each on 4 vCPUs (AMD EPYC).", "r²SCAN relaxation of the glass in our DFT code, 6 runs (102 atoms): 233 to 535 s each on 16 vCPUs (AMD EPYC, Intel Xeon).", "levels of the glass in our DFT code, once with HSE06 and twice with dielectric-dependent PBE0, 6 runs (102 atoms): 219 to 376 s each on 16 vCPUs (AMD EPYC).", "melt and quench of the film with PET-MAD, 16 runs (132 atoms): 800 to 4,768 s each on 4 vCPUs (AMD EPYC, Intel Xeon).", "relaxation of the sheet on the film with PET-MAD and D3, 16 runs (168 atoms): 391 to 791 s each on 4 vCPUs (AMD EPYC).", "r²SCAN+rVV10 relaxation of the stack in our DFT code, 16 runs (168 atoms): 92 to 549 s each on 16 vCPUs (AMD EPYC, Intel Xeon)."]}